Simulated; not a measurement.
{"formula": "CaSn2N2", "space_group": "R-3m", "property": "spin–orbit splittings at the band edges", "method": {"name": "r²SCAN with spin–orbit coupling", "program": "dft", "known_error": "In our tests on 11 semiconductors with no atom heavier than tellurium, r²SCAN's split-off energies were typically 5% under the measured ones (in Carrier and Wei, arXiv:cond-mat/0403409), while its gaps are usually too narrow, and its spin splittings have had only one test against measurement (Sakano et al., arXiv:1205.3005)."}, "notes": ["The bands, and so the gap, were made self-consistent with spin–orbit coupling, with no atom moved.", "The crystal has an inversion, which with time reversal keeps every level twofold, so no band's spins are split.", "Coordinates of k are in the reciprocal axes of the conventional cell.", "The remaining notes are on the crystal's structure and ground state.", "The gap in r²SCAN+rVV10 is typically 20 to 30% too narrow, by our tests."], "values": {"r²SCAN_gap_without_the_coupling_eV": 1.48, "r²SCAN_gap_with_the_coupling_eV": 1.48, "valence_top_at": "Γ", "conduction_bottom_at": "zone-boundary point k = (0.5, 0, 0.5)", "valence_spin_splitting_meV": 0, "valence_spin_splitting_coefficient_α_eV_Å": 0, "conduction_spin_splitting_meV": 0, "conduction_spin_splitting_coefficient_α_eV_Å": 0}, "structure": {"cell": {"a": 3.344, "c": 28.279}, "sites": [["Ca", "3a", 0, 0, 0], ["Sn", "6c", 0, 0, 0.2356], ["N", "6c", 0, 0, 0.3873]], "relaxed_in": "r²SCAN+rVV10", "starting_structure": "a calculated one from the Alexandria database"}, "ground_state": {"method": "r²SCAN+rVV10", "program": "dft", "energy_above_hull_meV_per_atom": 98, "magnetic_order": "none"}, "notes_on_the_results": {"notes": ["Without the coupling, neither edge is a threefold level that lies clear of the other bands, so no split-off energy is given."]}, "run_times": {"this_property": ["r²SCAN single point, 2 runs (5 atoms): 5 s (98 k-points) and 8 s (432 k-points) on 4 vCPUs (AMD EPYC).", "r²SCAN single point with band energies, 2 runs (5 atoms, 98 k-points): 5 s (bands at 20 k-points) and 8 s (bands at 89 k-points) on 4 vCPUs (AMD EPYC).", "r²SCAN+SOC single point with band energies (5 atoms, 98 k-points, with a search for the band edges over many further k-points): 6 s on 16 vCPUs (AMD EPYC).", "Together these used 3.3 vCPU-minutes."]}}